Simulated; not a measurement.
{"formula": "Ti3Ni4Bi4", "space_group": "I-42m", "property": "phonon spectrum", "method": {"name": "harmonic phonons by finite displacements in r²SCAN", "program": "The DFT code for the forces and phonopy 4.13 for the interpolation, with our own scripts for the force constants and sums", "known_error": "In our tests of r²SCAN on insulators without moments, the highest optical frequency at Γ, without any longitudinal shift, was typically 1.3% from the measured one (91 crystals) and the entropy at 298 K 1.2% (62), with nine in ten within about 6 and 4%, but one soft polar mode was 30% too low."}, "notes": ["The force constants are from frozen waves at 4 distinct wavevectors, on a superlattice that is at least 12 Å across.", "The LO–TO splitting is from Born charges and ε∞ found by perturbation theory with r²SCAN.", "The optical frequencies at Γ are without the shift of the longitudinal modes.", "The sums over the modes are given whether or not the crystal survives to each temperature, and leave out anharmonicity and thermal expansion.", "An instability between the calculated wavevectors could be missed, as could a weak one to a uniform strain.", "The Debye temperature is that of a Debye spectrum with the same mean frequency, and can lie far from the usual one, which rests on the sound waves.", "The dispersion's lines are in the reciprocal axes of the conventional cell, and run from Γ up to the wave that doubles the primitive cell. A point with * is interpolated, which is least sure for the lowest branches, and can make a real mode imaginary. At ζ = 0 the longitudinal modes have their shift for that direction.", "Wavevectors q are in the reciprocal axes of the conventional cell.", "The vibrations are calculated without spin–orbit coupling, which can shift them with such heavy atoms.", "The remaining notes are on the crystal's structure and ground state.", "Without spin–orbit coupling, the gap in r²SCAN of a compound of Pb, Bi or Po can be far wider than the real one, as it is in PbTe and Bi₂Te₃."], "structure": {"cell": {"a": 6.024, "c": 11.875}, "sites": [["Ti", "2a", 0, 0, 0], ["Ti", "4d", 0, 0.5, 0.25], ["Ni", "8i", 0.2308, 0.2308, 0.1303], ["Bi", "4c", 0, 0.5, 0], ["Bi", "4e", 0, 0, 0.2702]], "relaxed_in": "r²SCAN", "starting_structure": "a calculated one from the Open Quantum Materials Database"}, "values": {"has_imaginary_modes": false, "highest_frequency_cm-1": 272, "optical_frequencies_at_gamma_cm-1": [78, 78, 82, 91, 91, 94, 94, 98, 108, 181, 182, 182, 189, 189, 189, 212, 217, 217, 221, 223, 225, 231, 233, 233, 239, 239, 240, 251, 257, 257], "highest_longitudinal_frequency_at_gamma_cm-1": 272, "frequencies_at_zone_boundary_cm-1": {"q = (1/2, 1/2, 0)": [52, 60, 78, 79, 85, 85, 90, 93, 94, 116, 120, 127, 165, 170, 175, 184, 190, 205, 209, 209, 214, 217, 221, 223, 224, 224, 228, 236, 244, 251, 259, 262, 263], "q = (1/2, 0, 1/2)": [54, 65, 65, 71, 79, 85, 88, 92, 98, 106, 109, 113, 173, 177, 184, 188, 189, 190, 192, 207, 216, 222, 224, 227, 232, 233, 234, 238, 241, 245, 252, 261, 268], "q = (0, 0, 1)": [54, 54, 61, 61, 75, 83, 83, 85, 85, 97, 97, 114, 172, 181, 184, 184, 186, 194, 194, 211, 218, 218, 229, 232, 232, 238, 239, 239, 246, 249, 254, 254, 259]}, "dispersion_cm-1": {"(ζ, 0, 0)": {"ζ = 0": [0, 0, 0, 78, 78, 82, 91, 91, 94, 94, 98, 108, 181, 182, 184, 189, 189, 190, 212, 217, 217, 221, 223, 225, 231, 233, 238, 239, 240, 242, 251, 257, 272], "ζ = 1/2*": [56, 58, 61, 77, 80, 87, 88, 89, 96, 104, 110, 119, 172, 175, 184, 187, 190, 191, 193, 206, 217, 223, 224, 225, 230, 233, 235, 239, 241, 248, 251, 262, 267], "ζ = 1": [54, 54, 61, 61, 75, 83, 83, 85, 85, 97, 97, 114, 172, 181, 184, 184, 186, 194, 194, 211, 218, 218, 229, 232, 232, 238, 239, 239, 246, 249, 254, 254, 259]}, "(ζ, ζ, 0)": {"ζ = 0": [0, 0, 0, 78, 78, 82, 91, 91, 94, 94, 98, 108, 181, 182, 184, 189, 189, 190, 212, 217, 217, 221, 223, 225, 231, 233, 238, 239, 240, 242, 251, 257, 272], "ζ = 1/4*": [44, 44, 67, 73, 76, 91, 93, 94, 95, 101, 105, 113, 175, 177, 183, 185, 186, 194, 209, 212, 217, 218, 224, 226, 228, 229, 232, 237, 242, 244, 255, 260, 269], "ζ = 1/2": [52, 60, 78, 79, 85, 85, 90, 93, 94, 116, 120, 127, 165, 170, 175, 184, 190, 205, 209, 209, 214, 217, 221, 223, 224, 224, 228, 236, 244, 251, 259, 262, 263]}, "(0, 0, ζ)": {"ζ = 0": [0, 0, 0, 78, 78, 82, 91, 91, 94, 94, 98, 108, 182, 182, 183, 189, 189, 189, 212, 217, 217, 221, 224, 231, 232, 233, 233, 239, 239, 240, 257, 257, 268], "ζ = 1/2*": [32, 32, 58, 73, 73, 79, 87, 87, 96, 96, 97, 103, 178, 183, 183, 189, 191, 191, 200, 207, 217, 217, 228, 232, 232, 238, 239, 239, 241, 243, 255, 255, 264], "ζ = 1": [54, 54, 61, 61, 75, 83, 83, 85, 85, 97, 97, 114, 172, 181, 184, 184, 186, 194, 194, 211, 218, 218, 229, 232, 232, 238, 239, 239, 246, 249, 254, 254, 259]}}, "density_of_states": {"bin_width_cm-1": 20, "percent_of_modes": [0, 1, 5, 8, 15, 7, 0, 0, 6, 13, 10, 19, 11, 5]}, "mean_frequency_cm-1": 170, "mean_frequency_by_element_cm-1": {"Ti": 217, "Ni": 200, "Bi": 105}, "debye_temperature_of_the_mean_frequency_K": 326, "widest_gap_cm-1": 38, "branch_groups": [{"branches": 12, "range_cm-1": [0, 127], "kinetic_energy_percent": {"Bi": 84, "Ni": 11}}, {"branches": 21, "range_cm-1": [165, 272], "kinetic_energy_percent": {"Ni": 51, "Ti": 40}}], "zero_point_energy_meV_per_atom": 31.6, "vibrational_free_energy_meV_per_atom": {"50 K": 31, "100 K": 27, "200 K": 8, "298 K": -21, "600 K": -155, "1000 K": -393}, "vibrational_entropy_J_per_K_mol_atoms": {"50 K": 3.6, "100 K": 11.3, "200 K": 24.5, "298 K": 33.5, "600 K": 50.3, "1000 K": 63.0}, "isochoric_heat_capacity_J_per_K_mol_atoms": {"50 K": 7.0, "100 K": 15.4, "200 K": 21.7, "298 K": 23.4, "600 K": 24.5, "1000 K": 24.8}, "isochoric_specific_heat_at_298_K_J_per_g_K": 0.212, "mean_on_site_force_constant_N_per_m": {"Ti": 138, "Ni": 147, "Bi": 167}, "rms_displacement_along_one_axis_at_298_K_Å": {"Ti": 0.073, "Ni": 0.076, "Bi": 0.074}, "rms_displacement_along_one_axis_at_0_K_Å": {"Ti": 0.042, "Ni": 0.041, "Bi": 0.03}, "rms_displacement_by_axis_at_298_K_Å": {"Ti": {"c": 0.074, "perpendicular to c": 0.073}, "Ni": {"c": 0.077, "perpendicular to c": 0.076}, "Bi": {"c": 0.075, "perpendicular to c": 0.074}}}, "ground_state": {"method": "r²SCAN", "program": "dft", "energy_above_hull_meV_per_atom": 0, "magnetic_order": "none"}, "notes_on_the_results": {"notes": ["The zone's boundary is listed only where a wave doubles the cell. The softest mode there has 88% of its kinetic energy on Bi and 11% on Ni, and moves the atoms mostly perpendicular to c. Bi moves furthest."]}, "run_times": {"this_property": ["r²SCAN single point (11 atoms, 256 k-points): 34 s on 4 vCPUs (Intel Xeon).", "r²SCAN single point, 45 runs: from 21 s (11 atoms, 256 k-points) to 94 s (22 atoms, 128 k-points) on 16 vCPUs, summing to 38 min.", "r²SCAN DFPT permittivity and Born charges with their ground state (11 atoms, 5×5×5 k-mesh, further k-points of its own for the field's response): 21 s on 16 vCPUs (AMD EPYC).", "phonopy, phonon spectrum and thermal properties from given force constants (11 atoms): 3 s on 4 vCPUs (AMD EPYC).", "phonopy, phonon density of states from given force constants (11 atoms): 2 s on 4 vCPUs (AMD EPYC).", "phonopy, phonon dispersion from given force constants (11 atoms): 1 s on 4 vCPUs (AMD EPYC).", "Together these used 10 vCPU-hours."]}}